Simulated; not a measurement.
{"formula": "NbIrAl", "space_group": "P-62m", "property": "Bader charges", "method": {"name": "r²SCAN, with Bader's analysis of the density", "program": "our DFT code", "known_error": "In our tests on over 100 crystals, our DFT code's and VASP's mean charges of an element differed by 0.01 e in the median, and by about 0.3 e at most, in perchlorates, where our DFT code's match a calculation with all the electrons."}, "notes": ["Sites are numbered by element in the order of the structure's list, and are given only where an element's atoms differ by 0.05 e or more.", "A Bader charge is not an oxidation state: in a salt it's usually smaller, and in an alloy it also counts how the atoms share the space.", "Our own script averages the atoms' charges, and gives any maximum of the density on a bond between two like atoms of a non-metal or metalloid to those atoms.", "Electrons between the atoms, as in an electride, count as an atom's unless the density has a maximum there.", "The values leave out spin–orbit coupling."], "structure": {"cell": {"a": 7.45, "c": 2.919}, "sites": [["Nb", "3f", 0.3717, 0, 0], ["Ir", "1a", 0, 0, 0], ["Ir", "2d", "1/3", "2/3", 0.5], ["Al", "3g", 0.7115, 0, 0.5]], "relaxed_in": "r²SCAN", "starting_structure": "a calculated one from the Open Quantum Materials Database"}, "values": {"mean_charges_e": {"Nb": 1.11, "Ir": -2.78, "Al": 1.67}, "charges_of_unlike_sites_e": {"Ir1": -3.31, "Ir2": -2.51}, "mean_basin_volumes_Å3": {"Nb": 13.8, "Ir": 25.8, "Al": 7.2}}, "ground_state": {"method": "r²SCAN", "program": "our DFT code", "energy_above_hull_meV_per_atom": 50, "magnetic_order": "none"}, "run_times": {"this_property": ["Our DFT code, r²SCAN single point with Bader charges (9 atoms, 833 k-points): 36 s on 4 vCPUs (AMD EPYC)."]}}